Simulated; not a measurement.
{"formula": "SrV(AsO4)2", "space_group": "C2/m", "property": "Bader charges", "method": {"name": "r²SCAN+U (U = 1 eV on V), with Bader's analysis of the density", "program": "our DFT code", "known_error": "In our tests on over 100 crystals, our DFT code's and VASP's mean charges of an element differed by 0.01 e in the median, and by about 0.3 e at most, in perchlorates, where our DFT code's match a calculation with all the electrons."}, "notes": ["Sites are numbered by element in the order of the structure's list, and are given only where an element's atoms differ by 0.05 e or more.", "A Bader charge is not an oxidation state: in a salt it's usually smaller, and in an alloy it also counts how the atoms share the space.", "Our own script averages the atoms' charges, and gives any maximum of the density on a bond between two like atoms of a non-metal or metalloid to those atoms.", "The remaining notes are on the crystal's structure and ground state.", "r²SCAN+U can choose the wrong magnetic order, or give one to a crystal that really has none.", "A U can give moments to a compound with one d electron that really has none, as it does the metal SrVO₃, and VO₂, whose ions really pair."], "structure": {"cell": {"a": 8.063, "b": 5.452, "c": 7.413, "beta": 94.12}, "sites": [["Sr", "2a", 0, 0, 0], ["V", "2c", 0, 0, 0.5], ["As", "4i", 0.3719, 0, 0.713], ["O", "4i", 0.2291, 0, 0.5327], ["O", "4i", 0.3031, 0, 0.9177], ["O", "8j", -0.0104, 0.2435, 0.6944]], "relaxed_in": "r²SCAN+U (U = 1 eV on V)", "starting_structure": "a calculated one from the Open Quantum Materials Database"}, "values": {"mean_charges_e": {"Sr": 1.72, "V": 2.3, "As": 2.84, "O": -1.21}, "charges_of_unlike_sites_e": {"O1": -1.14, "O2": -1.25, "O3": -1.23}, "mean_basin_volumes_Å3": {"Sr": 17.8, "V": 6.8, "As": 7.8, "O": 15.2}}, "ground_state": {"method": "r²SCAN+U", "program": "our DFT code", "energy_above_hull_meV_per_atom": 30, "magnetic_order": "antiferromagnetic"}, "run_times": {"this_property": ["Our DFT code, r²SCAN+U single point with Bader charges (24 atoms, 128 k-points, spin-polarised): 64 s on 16 vCPUs (AMD EPYC)."]}}